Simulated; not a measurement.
{"subject": "A step of wet etching: the Si–N bond of Si(NH₂)F₂–N(SiH₃)₂, attacked in water by F⁻ with NH₄⁺, with 3 further water molecules", "context": "The cluster is a free molecule that stands for one site of silicon nitride, with no lattice to hold it. The etchant is met in ammonium fluoride. Clusters and etchants are crossed systematically, so this needn't be a workable etch, and one step's rate isn't a film's etch rate.", "cluster_smiles": "N[Si:1](F)(F)[N:2]([SiH3])[SiH3]", "etchant_smiles": "[F-:3].[NH4+]", "numbered_atoms": "1 is the centre, 2 leaves it, and 3 or an atom like it attacks. Protons on N, O, S and halogens are free to move, so the names are of the starting forms.", "total_charge": 0, "method": {"search": "A learned potential (OrbMol-v2), with a correction for the solvent that we fitted to DFT, searched at random for the complexes, intermediates and saddles, with protons passing directly or by way of the other molecules. It kept only paths on which the named etchant breaks the named bond, though a water may bind the centre too, and which leave the cluster's other bonds whole. So an attack by another of the molecules, on another bond or on a capping group may be faster. Most of that search ran on a quicker network that we taught to copy the potential, which then refined the lowest. All structures are closed shells, so no path by way of radicals, or of the solid's own electrons and holes, was searched.", "structures_and_vibrations": "B3LYP-D4 in PySCF, in a C-PCM continuum of water with SMD's radii (but at least 2 Å for metals), then converged the lowest candidates, followed each saddle downhill to both its ends by relaxations in short steps, and gave the vibrations, by differences of its forces. Its basis is def2-SVP on H to F, and def2-TZVP on heavier atoms without the main groups' f functions, with diffuse functions on N, chalcogens and halogens. Every structure, vibration and energy here is from DFT or beyond. ", "energies": "Final energies are single points by PySCF, in the def2-TZVPD basis with density fitting, in SMD's continuum of water at 25 °C, with SMD18's radii for Br and I and at least 2 Å for each metal. Elements past Kr have def2's scalar-relativistic core potentials, and there is no other relativity, no spin–orbit coupling and no counterpoise correction. The second continuum is C-PCM, with 1.2 times the van der Waals radii (1.32 Å for H, and at least 2.4 Å for metals) and no surface tensions. The values in a vacuum are on the same structures. There most ions with two or more negative charges don't bind their last electrons, which only the basis holds in. CCSD(T) is a composite estimate of its basis limit in a vacuum, with ωB97M-V's solvation energy added: Hartree–Fock in quadruple zeta, MP2's correlation extrapolated from triple and quadruple zeta (both by PySCF), and Psi4's DLPNO-CCSD(T) less its local MP2 in triple zeta, with its normal cut-offs, but for a tight one on pairs and looser ones on triples. The bases are jun-cc-pV(n+d)Z for H, B to F and Al to Cl, cc-pwCVnZ for the d block, and aug-cc-pwCVnZ less its highest diffuse shell for the heavier p block, with core potentials from Cu on. The d block's outer cores and the heavier p block's d shells are correlated, and other cores are frozen. On 14 small reactions of ours, the local approximation was 0.014 eV (0.6% of their mean size) from canonical CCSD(T) on average, and at most 0.04 eV (3%), and bound every complex a little too weakly.", "charges_and_bond_orders": "Charges, Wiberg's bond orders (both in intrinsic atomic orbitals) and frontier levels are ωB97M-V's in SMD. Atoms are numbered by their lines in that point's own structure, and angles are in degrees.", "free_energies": "A free energy adds to each method's energy the zero-point and thermal terms of a rigid rotor and harmonic oscillator, with Grimme's free-rotor entropy for soft modes, at 1 mol/L. Each state is the lowest arrangement that was found for it, with no symmetry number or entropy of conformers, so values are for one bond. Changes of conformer and of hydrogen bonds, the moves of protons away from an intermediate's centre or within the reactants' and products' complexes, and a metal's uptake of water are all taken to be fast.", "barriers_and_rates": "The barrier is the largest rise in free energy along the path, from the separate reactants, their complex, or any intermediate that is reached before that rise's top. B3LYP-D4, with estimated thermal terms, judges which minima off the path are so reached. But where such a minimum seemed deep enough to raise the barrier, and its way in lay within about 30 kJ/mol of that top, ωB97M-V at 25 °C settles it for all methods. Every method's barrier is along the path that is lowest by ωB97M-V, which needn't be its own lowest. Rates are Eyring's, with no tunnelling or recrossing. The continuum is that of pure water at 25 °C at every temperature, which is a rough stand-in for a hot or concentrated bath, and its own entropy is counted in the energy. Bringing molecules together costs a gas's entropy here, so a barrier from the separate reactants probably grows too fast with temperature, by roughly 15 kJ/mol in 100 K, and these rates give no reliable activation energy."}, "known_errors": "These calculations missed their check against measurements, in every method. On 31 measured rates of molecules in water, ωB97M-V's barriers are 13 kJ/mol (17%) off on average, which is over a hundredfold in rate. It orders 49 of 53 clearly different pairs of molecules' rates rightly, but its differences are about as far off as the measured ones are large. Against 19 etch rates of Si, Ge and their compounds, each taken as one site's barrier, it's 27 kJ/mol (30%) off, and orders only 16 of 21 clear pairs rightly, so it doesn't predict selectivities. Its 22 activation energies are 30 kJ/mol (51%) too low on average. No molecule tested an oxidation, fluoride's attack on Si, or any bond of Si or Ge but Si–O, and nothing tested HfO₂, ZrO₂, a low-k film or any III–V compound but AlN. For Si–N bonds, ωB97M-V's barriers are 38 kJ/mol (40%) too low on average against six etch rates of silicon nitride, and they wrongly make it faster than silica in dilute HF. In our own tests, three new searches in place of the one, with an earlier and less thorough way of following them up, moved 102 barriers by 4 kJ/mol (6%) on average, 13 of them by over 10, and by at most 26. Converging and vibrating the structures again in a triple-zeta basis on every atom moved 21 smaller cases' barriers by 1.2 kJ/mol (1.4%) on average, and by at most 4. The forces leave out the grid's response. Adding it, on a finer grid, moved 34 structures' free energies by 0.3 kJ/mol on average (0.4% of a typical barrier), and by at most 3.", "separate_reactants": {"about": "The zero of every level is the cluster alone at 1 mol/L, and the etchant together with its waters at 1 mol/L, each in the continuum. That leaves out the coming together of F⁻ and NH₄⁺ from a dilute bath, whose free energy is −6 kJ/mol by ωB97M-V at 1 mol/L, from three waters round each. The etchant's waters are arranged as in a further search, for forms with fewer hydrogen bonds, whose softer vibrations lower the free energy. ", "cluster": {"centre": "Si2", "centre's_charge": 1.95, "centre's_neighbours": [{"atoms": "Si2–N5", "group": "N(Si)(Si), which leaves", "length_ang": 1.698, "bond_order": 0.79, "charge": -1.35, "hydrogen_bonds_accepted": 0}, {"atoms": "Si2–N1", "group": "NH₂", "length_ang": 1.677, "bond_order": 0.87, "charge": -1.05, "hydrogen_bonds_accepted": 0, "angle_from_the_leaving_atom": 112}, {"atoms": "Si2–F3", "group": "F", "length_ang": 1.615, "bond_order": 0.62, "charge": -0.58, "hydrogen_bonds_accepted": 0, "angle_from_the_leaving_atom": 108}, {"atoms": "Si2–F4", "group": "F", "length_ang": 1.611, "bond_order": 0.63, "charge": -0.58, "hydrogen_bonds_accepted": 0, "angle_from_the_leaving_atom": 113}], "highest_filled_eV": -10.214, "lowest_empty_eV": 0.811}, "etchant_with_its_waters": {"molecules": "F⁻ + NH₄⁺ + 3 H₂O", "highest_filled_eV": -11.274, "imaginary_modes_counted_as_real_per_cm": ["50i", "33i", "23i", "15i"]}}, "mechanism": "associative: the centre takes a new group, and the bond breaks afterwards", "lowest_path_found": [{"point": "the reactants' complex", "molecules": "Si₃H₈N₂F₂ + F⁻ + NH₄⁺ + 3 H₂O", "free_energy_at_25_C_kJ_per_mol": {"ωB97M-V": 37.7, "PBE0-D3(BJ)": 32.4, "r²SCAN-D4": 33.5, "LC-ωPBE-D3(BJ)": 38.4, "ωB97M-V in C-PCM": 39.6}, "energy_without_thermal_terms_by_ωB97M-V_kJ_per_mol": -36.5, "centre": "Si2", "centre's_charge": 1.94, "centre's_neighbours": [{"atoms": "Si2–N5", "group": "N(Si)(Si), which leaves", "length_ang": 1.701, "bond_order": 0.8, "charge": -1.34, "hydrogen_bonds_accepted": 0}, {"atoms": "Si2–N1", "group": "NH₂", "length_ang": 1.665, "bond_order": 0.91, "charge": -1.06, "hydrogen_bonds_accepted": 0, "angle_from_the_leaving_atom": 115}, {"atoms": "Si2–F3", "group": "F", "length_ang": 1.612, "bond_order": 0.63, "charge": -0.58, "hydrogen_bonds_accepted": 0, "angle_from_the_leaving_atom": 113}, {"atoms": "Si2–F4", "group": "F", "length_ang": 1.626, "bond_order": 0.59, "charge": -0.57, "hydrogen_bonds_accepted": 1, "angle_from_the_leaving_atom": 104}]}, {"point": "saddle 1", "what": "Between the two ends of its descents, Si2–F8 forms.", "unstable_mode_per_cm": "27i", "that_mode_mostly_changes": ["Si2–F8"], "free_energy_at_25_C_kJ_per_mol": {"ωB97M-V": 42.4, "PBE0-D3(BJ)": 41.0, "r²SCAN-D4": 38.9, "LC-ωPBE-D3(BJ)": 44.4, "ωB97M-V in C-PCM": 47.5}, "energy_without_thermal_terms_by_ωB97M-V_kJ_per_mol": -32.3, "centre": "Si2", "centre's_charge": 1.95, "centre's_neighbours": [{"atoms": "Si2–N5", "group": "N(Si)(Si), which leaves", "length_ang": 1.698, "bond_order": 0.8, "charge": -1.34, "hydrogen_bonds_accepted": 0}, {"atoms": "Si2–N1", "group": "NH₂", "length_ang": 1.696, "bond_order": 0.82, "charge": -1.03, "hydrogen_bonds_accepted": 1, "angle_from_the_leaving_atom": 117}, {"atoms": "Si2–F3", "group": "F", "length_ang": 1.61, "bond_order": 0.63, "charge": -0.57, "hydrogen_bonds_accepted": 0, "angle_from_the_leaving_atom": 109}, {"atoms": "Si2–F4", "group": "F", "length_ang": 1.613, "bond_order": 0.62, "charge": -0.58, "hydrogen_bonds_accepted": 0, "angle_from_the_leaving_atom": 109}, {"atoms": "Si2–F8", "group": "F", "length_ang": 3.153, "bond_order": 0, "charge": -0.68, "hydrogen_bonds_accepted": 4, "angle_from_the_leaving_atom": 76}]}, {"point": "intermediate 1", "what": "an adduct", "molecules": "Si₃H₈N₂F₃⁻ + NH₄⁺ + 3 H₂O", "free_energy_at_25_C_kJ_per_mol": {"ωB97M-V": -0.1, "PBE0-D3(BJ)": 2.5, "r²SCAN-D4": -3.7, "LC-ωPBE-D3(BJ)": 9.6, "ωB97M-V in C-PCM": -6.9}, "energy_without_thermal_terms_by_ωB97M-V_kJ_per_mol": -88.2, "centre": "Si2", "centre's_charge": 1.9, "centre's_neighbours": [{"atoms": "Si2–N5", "group": "N(Si)(Si), which leaves", "length_ang": 1.751, "bond_order": 0.71, "charge": -1.33, "hydrogen_bonds_accepted": 0}, {"atoms": "Si2–N1", "group": "NH₂", "length_ang": 1.74, "bond_order": 0.75, "charge": -1.01, "hydrogen_bonds_accepted": 1, "angle_from_the_leaving_atom": 126}, {"atoms": "Si2–F3", "group": "F", "length_ang": 1.748, "bond_order": 0.45, "charge": -0.61, "hydrogen_bonds_accepted": 1, "angle_from_the_leaving_atom": 91}, {"atoms": "Si2–F4", "group": "F", "length_ang": 1.717, "bond_order": 0.48, "charge": -0.64, "hydrogen_bonds_accepted": 0, "angle_from_the_leaving_atom": 92}, {"atoms": "Si2–F8", "group": "F", "length_ang": 1.655, "bond_order": 0.58, "charge": -0.6, "hydrogen_bonds_accepted": 0, "angle_from_the_leaving_atom": 116}]}, {"point": "saddle 2", "what": "Between the two ends of its descents, H14 moves from N9 to N1.", "unstable_mode_per_cm": "990i", "that_mode_mostly_changes": ["N9–H14", "N1–H14"], "free_energy_at_25_C_kJ_per_mol": {"ωB97M-V": 14.3, "PBE0-D3(BJ)": 9.2, "r²SCAN-D4": 5.6, "LC-ωPBE-D3(BJ)": 17.9, "ωB97M-V in C-PCM": 9.7}, "energy_without_thermal_terms_by_ωB97M-V_kJ_per_mol": -58.7, "centre": "Si2", "centre's_charge": 1.94, "centre's_neighbours": [{"atoms": "Si2–N5", "group": "N(Si)(Si), which leaves", "length_ang": 1.74, "bond_order": 0.74, "charge": -1.33, "hydrogen_bonds_accepted": 0}, {"atoms": "Si2–N1", "group": "NH₃", "length_ang": 1.792, "bond_order": 0.63, "charge": -0.89, "hydrogen_bonds_accepted": 0, "angle_from_the_leaving_atom": 120}, {"atoms": "Si2–F3", "group": "F", "length_ang": 1.708, "bond_order": 0.49, "charge": -0.63, "hydrogen_bonds_accepted": 0, "angle_from_the_leaving_atom": 92}, {"atoms": "Si2–F4", "group": "F", "length_ang": 1.638, "bond_order": 0.61, "charge": -0.59, "hydrogen_bonds_accepted": 0, "angle_from_the_leaving_atom": 121}, {"atoms": "Si2–F8", "group": "F", "length_ang": 1.736, "bond_order": 0.45, "charge": -0.6, "hydrogen_bonds_accepted": 1, "angle_from_the_leaving_atom": 91}], "other_changing_bonds": [{"atoms": "N1–H14", "length_ang": 1.253, "bond_order": 0.48}, {"atoms": "N9–H14", "length_ang": 1.362, "bond_order": 0.39}]}, {"point": "intermediate 2", "what": "an adduct", "molecules": "Si₃H₉N₂F₃ + NH₃ + 3 H₂O", "free_energy_at_25_C_kJ_per_mol": {"ωB97M-V": 4.3, "PBE0-D3(BJ)": 4.8, "r²SCAN-D4": 2.1, "LC-ωPBE-D3(BJ)": 9.8, "ωB97M-V in C-PCM": -2.0}, "energy_without_thermal_terms_by_ωB97M-V_kJ_per_mol": -78.0, "centre": "Si2", "centre's_charge": 1.96, "centre's_neighbours": [{"atoms": "Si2–N5", "group": "N(Si)(Si), which leaves", "length_ang": 1.732, "bond_order": 0.76, "charge": -1.32, "hydrogen_bonds_accepted": 0}, {"atoms": "Si2–N1", "group": "NH₃", "length_ang": 1.845, "bond_order": 0.55, "charge": -0.8, "hydrogen_bonds_accepted": 0, "angle_from_the_leaving_atom": 121}, {"atoms": "Si2–F3", "group": "F", "length_ang": 1.703, "bond_order": 0.49, "charge": -0.63, "hydrogen_bonds_accepted": 0, "angle_from_the_leaving_atom": 92}, {"atoms": "Si2–F4", "group": "F", "length_ang": 1.698, "bond_order": 0.49, "charge": -0.62, "hydrogen_bonds_accepted": 0, "angle_from_the_leaving_atom": 92}, {"atoms": "Si2–F8", "group": "F", "length_ang": 1.635, "bond_order": 0.62, "charge": -0.59, "hydrogen_bonds_accepted": 0, "angle_from_the_leaving_atom": 124}]}, {"point": "saddle 3", "what": "Between the two ends of its descents, Si2–O10 forms and H26 moves from O10 to N9.", "unstable_mode_per_cm": "77i", "that_mode_mostly_changes": ["Si2–O10"], "free_energy_at_25_C_kJ_per_mol": {"ωB97M-V": 19.6, "PBE0-D3(BJ)": 26.2, "r²SCAN-D4": 17.4, "LC-ωPBE-D3(BJ)": 28.2, "ωB97M-V in C-PCM": 16.3}, "energy_without_thermal_terms_by_ωB97M-V_kJ_per_mol": -61.0, "centre": "Si2", "centre's_charge": 1.94, "centre's_neighbours": [{"atoms": "Si2–N5", "group": "N(Si)(Si), which leaves", "length_ang": 1.73, "bond_order": 0.72, "charge": -1.34, "hydrogen_bonds_accepted": 0}, {"atoms": "Si2–N1", "group": "NH₃", "length_ang": 1.895, "bond_order": 0.5, "charge": -0.77, "hydrogen_bonds_accepted": 0, "angle_from_the_leaving_atom": 106}, {"atoms": "Si2–F3", "group": "F", "length_ang": 1.675, "bond_order": 0.53, "charge": -0.61, "hydrogen_bonds_accepted": 0, "angle_from_the_leaving_atom": 100}, {"atoms": "Si2–F4", "group": "F", "length_ang": 1.648, "bond_order": 0.6, "charge": -0.59, "hydrogen_bonds_accepted": 0, "angle_from_the_leaving_atom": 111}, {"atoms": "Si2–F8", "group": "F", "length_ang": 1.689, "bond_order": 0.51, "charge": -0.59, "hydrogen_bonds_accepted": 1, "angle_from_the_leaving_atom": 99}, {"atoms": "Si2–O10", "group": "OH₂", "length_ang": 2.958, "bond_order": 0.06, "charge": -0.77, "hydrogen_bonds_accepted": 1, "angle_from_the_leaving_atom": 174}]}, {"point": "intermediate 3", "what": "an adduct", "molecules": "Si₃H₁₀N₂OF₃⁻ + NH₄⁺ + 2 H₂O", "free_energy_at_25_C_kJ_per_mol": {"ωB97M-V": -34.9, "PBE0-D3(BJ)": -27.2, "r²SCAN-D4": -38.6, "LC-ωPBE-D3(BJ)": -30.6, "ωB97M-V in C-PCM": -40.3}, "energy_without_thermal_terms_by_ωB97M-V_kJ_per_mol": -130.5, "centre": "Si2", "centre's_charge": 1.88, "centre's_neighbours": [{"atoms": "Si2–N5", "group": "N(Si)(Si), which leaves", "length_ang": 1.83, "bond_order": 0.58, "charge": -1.33, "hydrogen_bonds_accepted": 0}, {"atoms": "Si2–N1", "group": "NH₃", "length_ang": 1.982, "bond_order": 0.42, "charge": -0.75, "hydrogen_bonds_accepted": 0, "angle_from_the_leaving_atom": 90}, {"atoms": "Si2–F3", "group": "F", "length_ang": 1.716, "bond_order": 0.48, "charge": -0.64, "hydrogen_bonds_accepted": 0, "angle_from_the_leaving_atom": 91}, {"atoms": "Si2–F4", "group": "F", "length_ang": 1.72, "bond_order": 0.47, "charge": -0.64, "hydrogen_bonds_accepted": 0, "angle_from_the_leaving_atom": 91}, {"atoms": "Si2–F8", "group": "F", "length_ang": 1.722, "bond_order": 0.5, "charge": -0.65, "hydrogen_bonds_accepted": 0, "angle_from_the_leaving_atom": 176}, {"atoms": "Si2–O11", "group": "OH", "length_ang": 1.765, "bond_order": 0.55, "charge": -0.84, "hydrogen_bonds_accepted": 2, "angle_from_the_leaving_atom": 94}], "imaginary_modes_counted_as_real_per_cm": ["38i"]}, {"point": "saddle 4", "what": "Between the two ends of its descents, H21 moves from N9 to N5.", "unstable_mode_per_cm": "1114i", "that_mode_mostly_changes": ["N9–H21", "N5–H21"], "free_energy_at_25_C_kJ_per_mol": {"ωB97M-V": -13.6, "PBE0-D3(BJ)": -10.0, "r²SCAN-D4": -24.8, "LC-ωPBE-D3(BJ)": -11.9, "ωB97M-V in C-PCM": -15.1}, "energy_without_thermal_terms_by_ωB97M-V_kJ_per_mol": -90.5, "centre": "Si2", "centre's_charge": 1.89, "centre's_neighbours": [{"atoms": "Si2–N5", "group": "NH(Si)(Si), which leaves", "length_ang": 1.908, "bond_order": 0.51, "charge": -1.19, "hydrogen_bonds_accepted": 0}, {"atoms": "Si2–N1", "group": "NH₃", "length_ang": 1.954, "bond_order": 0.45, "charge": -0.75, "hydrogen_bonds_accepted": 0, "angle_from_the_leaving_atom": 177}, {"atoms": "Si2–F3", "group": "F", "length_ang": 1.713, "bond_order": 0.48, "charge": -0.61, "hydrogen_bonds_accepted": 1, "angle_from_the_leaving_atom": 91}, {"atoms": "Si2–F4", "group": "F", "length_ang": 1.701, "bond_order": 0.51, "charge": -0.64, "hydrogen_bonds_accepted": 0, "angle_from_the_leaving_atom": 90}, {"atoms": "Si2–F8", "group": "F", "length_ang": 1.709, "bond_order": 0.49, "charge": -0.63, "hydrogen_bonds_accepted": 0, "angle_from_the_leaving_atom": 92}, {"atoms": "Si2–O11", "group": "OH", "length_ang": 1.74, "bond_order": 0.56, "charge": -0.89, "hydrogen_bonds_accepted": 1, "angle_from_the_leaving_atom": 93}], "other_changing_bonds": [{"atoms": "N5–H21", "length_ang": 1.281, "bond_order": 0.44}, {"atoms": "N9–H21", "length_ang": 1.335, "bond_order": 0.4}], "other_imaginary_modes_counted_as_real_per_cm": ["6i"]}, {"point": "intermediate 4", "what": "an adduct", "molecules": "Si₃H₁₁N₂OF₃ + NH₃ + 2 H₂O", "free_energy_at_25_C_kJ_per_mol": {"ωB97M-V": -16.9, "PBE0-D3(BJ)": -8.0, "r²SCAN-D4": -18.6, "LC-ωPBE-D3(BJ)": -11.6, "ωB97M-V in C-PCM": -27.0}, "energy_without_thermal_terms_by_ωB97M-V_kJ_per_mol": -105.3, "centre": "Si2", "centre's_charge": 1.9, "centre's_neighbours": [{"atoms": "Si2–N5", "group": "NH(Si)(Si), which leaves", "length_ang": 1.962, "bond_order": 0.45, "charge": -1.1, "hydrogen_bonds_accepted": 0}, {"atoms": "Si2–N1", "group": "NH₃", "length_ang": 1.926, "bond_order": 0.47, "charge": -0.76, "hydrogen_bonds_accepted": 0, "angle_from_the_leaving_atom": 178}, {"atoms": "Si2–F3", "group": "F", "length_ang": 1.686, "bond_order": 0.51, "charge": -0.64, "hydrogen_bonds_accepted": 0, "angle_from_the_leaving_atom": 90}, {"atoms": "Si2–F4", "group": "F", "length_ang": 1.698, "bond_order": 0.51, "charge": -0.64, "hydrogen_bonds_accepted": 0, "angle_from_the_leaving_atom": 89}, {"atoms": "Si2–F8", "group": "F", "length_ang": 1.709, "bond_order": 0.49, "charge": -0.63, "hydrogen_bonds_accepted": 0, "angle_from_the_leaving_atom": 90}, {"atoms": "Si2–O11", "group": "OH", "length_ang": 1.741, "bond_order": 0.56, "charge": -0.88, "hydrogen_bonds_accepted": 1, "angle_from_the_leaving_atom": 91}]}, {"point": "saddle 5", "what": "Between the two ends of its descents, Si2–N5 breaks.", "unstable_mode_per_cm": "79i", "that_mode_mostly_changes": ["Si2–N5"], "free_energy_at_25_C_kJ_per_mol": {"ωB97M-V": -6.0, "PBE0-D3(BJ)": 3.1, "r²SCAN-D4": -8.4, "LC-ωPBE-D3(BJ)": 4.7, "ωB97M-V in C-PCM": -11.2}, "energy_without_thermal_terms_by_ωB97M-V_kJ_per_mol": -93.8, "centre": "Si2", "centre's_charge": 1.97, "centre's_neighbours": [{"atoms": "Si2–N5", "group": "NH(Si)(Si), which leaves", "length_ang": 2.693, "bond_order": 0.12, "charge": -1.15, "hydrogen_bonds_accepted": 0}, {"atoms": "Si2–N1", "group": "NH₃", "length_ang": 1.906, "bond_order": 0.49, "charge": -0.78, "hydrogen_bonds_accepted": 0, "angle_from_the_leaving_atom": 86}, {"atoms": "Si2–F3", "group": "F", "length_ang": 1.66, "bond_order": 0.55, "charge": -0.6, "hydrogen_bonds_accepted": 0, "angle_from_the_leaving_atom": 77}, {"atoms": "Si2–F4", "group": "F", "length_ang": 1.669, "bond_order": 0.56, "charge": -0.61, "hydrogen_bonds_accepted": 0, "angle_from_the_leaving_atom": 83}, {"atoms": "Si2–F8", "group": "F", "length_ang": 1.642, "bond_order": 0.58, "charge": -0.61, "hydrogen_bonds_accepted": 0, "angle_from_the_leaving_atom": 176}, {"atoms": "Si2–O11", "group": "OH", "length_ang": 1.689, "bond_order": 0.66, "charge": -0.89, "hydrogen_bonds_accepted": 1, "angle_from_the_leaving_atom": 81}], "other_imaginary_modes_counted_as_real_per_cm": ["11i"]}, {"point": "the products' complex", "molecules": "SiH₅NO₂F₃⁻ + Si₂H₇N + NH₄⁺ + H₂O", "free_energy_at_25_C_kJ_per_mol": {"ωB97M-V": -60.8, "PBE0-D3(BJ)": -49.4, "r²SCAN-D4": -67.2, "LC-ωPBE-D3(BJ)": -52.0, "ωB97M-V in C-PCM": -67.6}, "energy_without_thermal_terms_by_ωB97M-V_kJ_per_mol": -149.7, "centre": "Si2", "centre's_charge": 1.91, "centre's_neighbours": [{"atoms": "Si2–N5", "group": "NH(Si)(Si), which leaves", "length_ang": 3.867, "bond_order": 0, "charge": -1.19, "hydrogen_bonds_accepted": 0}, {"atoms": "Si2–N1", "group": "NH₃", "length_ang": 1.978, "bond_order": 0.42, "charge": -0.75, "hydrogen_bonds_accepted": 0}, {"atoms": "Si2–F3", "group": "F", "length_ang": 1.712, "bond_order": 0.48, "charge": -0.64, "hydrogen_bonds_accepted": 0}, {"atoms": "Si2–F4", "group": "F", "length_ang": 1.73, "bond_order": 0.48, "charge": -0.64, "hydrogen_bonds_accepted": 1}, {"atoms": "Si2–F8", "group": "F", "length_ang": 1.712, "bond_order": 0.5, "charge": -0.66, "hydrogen_bonds_accepted": 0}, {"atoms": "Si2–O10", "group": "OH", "length_ang": 1.75, "bond_order": 0.58, "charge": -0.9, "hydrogen_bonds_accepted": 1}, {"atoms": "Si2–O11", "group": "OH", "length_ang": 1.744, "bond_order": 0.57, "charge": -0.9, "hydrogen_bonds_accepted": 1}]}], "other_minima": [{"point": "intermediate 5", "what": "an adduct", "molecules": "Si₃H₁₀N₂OF₂ + F⁻ + NH₄⁺ + 2 H₂O", "free_energy_at_25_C_kJ_per_mol": {"ωB97M-V": -8.8, "PBE0-D3(BJ)": -10.3, "r²SCAN-D4": -15.9, "LC-ωPBE-D3(BJ)": -7.5, "ωB97M-V in C-PCM": -13.3}, "energy_without_thermal_terms_by_ωB97M-V_kJ_per_mol": -102.0, "centre": "Si2", "centre's_charge": 1.9, "centre's_neighbours": [{"atoms": "Si2–N5", "group": "N(Si)(Si), which leaves", "length_ang": 1.74, "bond_order": 0.75, "charge": -1.32, "hydrogen_bonds_accepted": 0}, {"atoms": "Si2–N1", "group": "NH₃", "length_ang": 1.847, "bond_order": 0.54, "charge": -0.81, "hydrogen_bonds_accepted": 0, "angle_from_the_leaving_atom": 118}, {"atoms": "Si2–F3", "group": "F", "length_ang": 1.718, "bond_order": 0.48, "charge": -0.63, "hydrogen_bonds_accepted": 0, "angle_from_the_leaving_atom": 92}, {"atoms": "Si2–F4", "group": "F", "length_ang": 1.708, "bond_order": 0.47, "charge": -0.63, "hydrogen_bonds_accepted": 0, "angle_from_the_leaving_atom": 92}, {"atoms": "Si2–O11", "group": "OH", "length_ang": 1.674, "bond_order": 0.72, "charge": -0.88, "hydrogen_bonds_accepted": 1, "angle_from_the_leaving_atom": 125}]}, {"point": "intermediate 6", "what": "an adduct", "molecules": "Si₃H₁₁N₂OF₃ + NH₃ + 2 H₂O", "free_energy_at_25_C_kJ_per_mol": {"ωB97M-V": -24.3, "PBE0-D3(BJ)": -19.4, "r²SCAN-D4": -31.7, "LC-ωPBE-D3(BJ)": -20.5, "ωB97M-V in C-PCM": -30.4}, "energy_without_thermal_terms_by_ωB97M-V_kJ_per_mol": -108.1, "centre": "Si2", "centre's_charge": 1.89, "centre's_neighbours": [{"atoms": "Si2–N5", "group": "N(Si)(Si), which leaves", "length_ang": 1.817, "bond_order": 0.6, "charge": -1.33, "hydrogen_bonds_accepted": 0}, {"atoms": "Si2–N1", "group": "NH₃", "length_ang": 1.96, "bond_order": 0.44, "charge": -0.75, "hydrogen_bonds_accepted": 0, "angle_from_the_leaving_atom": 92}, {"atoms": "Si2–F3", "group": "F", "length_ang": 1.702, "bond_order": 0.49, "charge": -0.63, "hydrogen_bonds_accepted": 0, "angle_from_the_leaving_atom": 92}, {"atoms": "Si2–F4", "group": "F", "length_ang": 1.734, "bond_order": 0.46, "charge": -0.6, "hydrogen_bonds_accepted": 1, "angle_from_the_leaving_atom": 91}, {"atoms": "Si2–F8", "group": "F", "length_ang": 1.703, "bond_order": 0.51, "charge": -0.64, "hydrogen_bonds_accepted": 0, "angle_from_the_leaving_atom": 178}, {"atoms": "Si2–O11", "group": "OH₂", "length_ang": 1.804, "bond_order": 0.5, "charge": -0.74, "hydrogen_bonds_accepted": 0, "angle_from_the_leaving_atom": 93}], "imaginary_modes_counted_as_real_per_cm": ["57i"]}], "ways_into_side_wells": [{"from": "intermediate 2", "to": "intermediate 6", "point": "saddle 6", "what": "Between the two ends of its descents, Si2–O11 forms.", "unstable_mode_per_cm": "69i", "that_mode_mostly_changes": ["Si2–O11"], "free_energy_at_25_C_kJ_per_mol": {"ωB97M-V": 18.8, "PBE0-D3(BJ)": 26.5, "r²SCAN-D4": 18.8, "LC-ωPBE-D3(BJ)": 28.2, "ωB97M-V in C-PCM": 14.2}, "energy_without_thermal_terms_by_ωB97M-V_kJ_per_mol": -60.1, "centre": "Si2", "centre's_charge": 1.94, "centre's_neighbours": [{"atoms": "Si2–N5", "group": "N(Si)(Si), which leaves", "length_ang": 1.734, "bond_order": 0.72, "charge": -1.34, "hydrogen_bonds_accepted": 0}, {"atoms": "Si2–N1", "group": "NH₃", "length_ang": 1.89, "bond_order": 0.51, "charge": -0.77, "hydrogen_bonds_accepted": 0, "angle_from_the_leaving_atom": 106}, {"atoms": "Si2–F3", "group": "F", "length_ang": 1.653, "bond_order": 0.59, "charge": -0.6, "hydrogen_bonds_accepted": 0, "angle_from_the_leaving_atom": 111}, {"atoms": "Si2–F4", "group": "F", "length_ang": 1.677, "bond_order": 0.53, "charge": -0.61, "hydrogen_bonds_accepted": 0, "angle_from_the_leaving_atom": 99}, {"atoms": "Si2–F8", "group": "F", "length_ang": 1.682, "bond_order": 0.53, "charge": -0.62, "hydrogen_bonds_accepted": 0, "angle_from_the_leaving_atom": 99}, {"atoms": "Si2–O11", "group": "OH₂", "length_ang": 2.933, "bond_order": 0.06, "charge": -0.75, "hydrogen_bonds_accepted": 1, "angle_from_the_leaving_atom": 175}]}, {"from": "intermediate 3", "to": "intermediate 5", "point": "saddle 7", "what": "Between the two ends of its descents, Si2–F8 breaks.", "unstable_mode_per_cm": "117i", "that_mode_mostly_changes": ["Si2–F8"], "free_energy_at_25_C_kJ_per_mol": {"ωB97M-V": 10.7, "PBE0-D3(BJ)": 16.3, "r²SCAN-D4": 4.3, "LC-ωPBE-D3(BJ)": 14.0, "ωB97M-V in C-PCM": 10.0}, "energy_without_thermal_terms_by_ωB97M-V_kJ_per_mol": -78.0, "centre": "Si2", "centre's_charge": 1.89, "centre's_neighbours": [{"atoms": "Si2–N5", "group": "N(Si)(Si), which leaves", "length_ang": 1.758, "bond_order": 0.67, "charge": -1.34, "hydrogen_bonds_accepted": 0}, {"atoms": "Si2–N1", "group": "NH₃", "length_ang": 1.907, "bond_order": 0.49, "charge": -0.76, "hydrogen_bonds_accepted": 0, "angle_from_the_leaving_atom": 100}, {"atoms": "Si2–F3", "group": "F", "length_ang": 1.69, "bond_order": 0.52, "charge": -0.62, "hydrogen_bonds_accepted": 0, "angle_from_the_leaving_atom": 98}, {"atoms": "Si2–F4", "group": "F", "length_ang": 1.681, "bond_order": 0.52, "charge": -0.62, "hydrogen_bonds_accepted": 0, "angle_from_the_leaving_atom": 98}, {"atoms": "Si2–F8", "group": "F", "length_ang": 2.571, "bond_order": 0.12, "charge": -0.69, "hydrogen_bonds_accepted": 2, "angle_from_the_leaving_atom": 170}, {"atoms": "Si2–O11", "group": "OH", "length_ang": 1.695, "bond_order": 0.68, "charge": -0.86, "hydrogen_bonds_accepted": 1, "angle_from_the_leaving_atom": 109}], "other_imaginary_modes_counted_as_real_per_cm": ["16i"]}], "net_reaction": {"about": "That bond's reaction with the neutral reagent, between separate molecules in the continuum with no explicit water, each at 1 mol/L but for water, which is pure. Against eight measured equilibria, ωB97M-V's net reactions are 28 kJ/mol (109%) too favourable for the four in which HF replaces a borate's OH, and 6 (47%) off on average for the rest. Against the NBS tables (Wagman et al., J. Phys. Chem. Ref. Data 11, Suppl. 2, 1982), ωB97M-V in SMD hydrates a lone HF 14 kJ/mol (43%) too weakly, and a water 4 kJ/mol (16%) too strongly, which by itself makes the side with HF too high.", "smiles": "F + N[Si](F)(F)N([SiH3])[SiH3] >> N[Si](F)(F)F + [SiH3]N[SiH3]", "free_energy_at_25_C_kJ_per_mol": {"ωB97M-V": -66.1, "PBE0-D3(BJ)": -62.6, "r²SCAN-D4": -72.3, "LC-ωPBE-D3(BJ)": -59.6, "CCSD(T)": -68.0, "ωB97M-V in C-PCM": -67.3}, "energy_without_thermal_terms_by_ωB97M-V_kJ_per_mol": -51.6}, "other_saddles_or_held_points": {"about": "These are the structures' own B3LYP-D4 energies, with no thermal terms, above the reactants' complex. None is on the paths above.", "list": [{"between": ["an adduct", "an adduct"], "is_a_saddle": true, "energy_kJ_per_mol": -6.8, "changing_bonds_ang": ["F–H 1.41", "O–H 1.24", "O–H 1.18", "O–H 1.04"]}, {"between": ["intermediate 5", "an adduct"], "is_a_saddle": true, "energy_kJ_per_mol": -2.3, "changing_bonds_ang": ["N–H 1.27", "N–H 1.34"]}, {"between": ["the reactants' complex", "an adduct"], "is_a_saddle": true, "energy_kJ_per_mol": 19.7, "changing_bonds_ang": ["Si–O 2.36"]}]}, "starts_in_the_search": 9987, "doubts": ["Some of these results are doubtful; see the notes after them."], "series": ["Si–N(SiH₃)₂, with NH₂ or F on the centre, in which what changes is the number of F groups on the centre", "Si(NH₂)F₂–N(SiH₃)₂ with each etchant"], "structures_ang": {"the separate cluster": ["N 1.735 1.471 -0.707", "Si 0.326 1.342 0.193", "F 0.452 1.795 1.737", "F -0.692 2.445 -0.391", "N -0.315 -0.230 0.157", "Si -1.493 -0.810 1.329", "Si 0.149 -1.332 -1.137", "H 2.007 2.350 -1.144", "H 2.539 0.867 -0.544", "H -1.907 0.328 2.180", "H -2.674 -1.357 0.619", "H -0.908 -1.881 2.170", "H 1.595 -1.646 -1.083", "H -0.629 -2.575 -0.913", "H -0.184 -0.768 -2.466"], "the reactants' complex": ["N 1.158 -0.313 1.604", "Si 0.885 -1.681 0.696", "F 1.345 -2.942 1.588", "F 1.840 -1.859 -0.608", "N -0.694 -1.846 0.084", "Si -0.976 -2.494 -1.532", "Si -2.113 -1.466 1.055", "F 0.325 2.317 0.851", "N -0.744 1.657 -1.453", "O 2.643 2.326 -0.384", "O 1.758 0.620 -2.355", "O -1.469 2.150 2.765", "H 0.838 0.622 1.323", "H 1.897 -0.281 2.304", "H -0.452 -1.581 -2.572", "H -0.343 -3.825 -1.685", "H -2.445 -2.615 -1.684", "H -2.811 -0.281 0.499", "H -3.049 -2.615 1.041", "H -1.682 -1.189 2.442", "H 0.048 1.168 -1.924", "H -1.008 2.484 -1.997", "H -1.556 1.038 -1.379", "H -0.406 1.947 -0.487", "H 1.804 2.362 0.149", "H 3.303 1.942 0.212", "H 1.892 -0.290 -2.047", "H 2.182 1.185 -1.662", "H -0.786 2.212 2.048", "H -1.382 1.248 3.107"], "saddle 1": ["N -1.609 -1.505 -0.059", "Si -1.041 -0.926 -1.549", "F -2.019 0.168 -2.210", "F -1.147 -2.179 -2.560", "N 0.550 -0.334 -1.582", "Si 0.978 1.375 -1.535", "Si 1.908 -1.439 -1.764", "F -0.914 1.107 0.857", "N 1.039 -0.157 2.098", "O -0.063 3.452 1.709", "O -3.312 1.960 0.206", "O 0.315 -2.853 1.550", "H -2.462 -2.067 -0.070", "H -1.673 -0.767 0.649", "H 1.656 1.726 -0.268", "H -0.205 2.223 -1.765", "H 1.961 1.598 -2.629", "H 1.526 -2.771 -1.245", "H 3.046 -0.892 -0.986", "H 2.316 -1.561 -3.184", "H 0.256 0.374 1.614", "H 1.035 0.050 3.101", "H 1.943 0.125 1.707", "H 0.898 -1.182 1.951", "H 0.794 3.594 1.283", "H -0.370 2.575 1.364", "H -2.408 1.645 0.465", "H -3.589 2.537 0.932", "H 0.945 -3.363 1.017", "H -0.355 -2.516 0.902"], "intermediate 1": ["N 0.446 0.556 -1.435", "Si 0.809 -0.709 -0.297", "F -0.901 -0.916 -0.002", "F 2.492 -0.437 -0.505", "N 0.978 -2.415 -0.658", "Si -0.436 -3.436 -0.656", "Si 2.561 -3.041 -1.034", "F 0.967 -0.276 1.293", "N -0.213 2.048 2.490", "O -2.512 0.793 1.439", "O 0.153 2.989 -0.135", "O -2.601 3.062 -0.165", "H -0.469 0.527 -1.881", "H 0.326 2.125 -0.619", "H -1.074 -3.558 0.678", "H -1.463 -3.013 -1.641", "H -0.005 -4.803 -1.048", "H 3.527 -2.904 0.085", "H 3.156 -2.438 -2.254", "H 2.421 -4.496 -1.301", "H -0.320 2.698 3.275", "H 0.498 1.342 2.706", "H -1.118 1.562 2.279", "H 0.067 2.554 1.621", "H -2.003 0.140 0.916", "H -2.657 1.547 0.820", "H 1.163 0.760 -2.129", "H 0.750 3.645 -0.524", "H -2.920 2.955 -1.074", "H -1.620 3.136 -0.244"], "saddle 2": ["N 0.415 1.755 0.307", "Si 1.027 0.525 1.458", "F 0.418 1.454 2.755", "F 2.543 0.696 2.056", "N 0.037 -0.841 1.883", "Si -1.196 -0.645 3.108", "Si 0.274 -2.377 1.083", "F 1.710 -0.339 0.116", "N -1.891 0.984 -0.651", "O -1.302 -1.111 -2.769", "O 1.373 -0.410 -2.573", "O 1.815 2.327 -2.350", "H 0.989 1.914 -0.534", "H -0.694 1.387 -0.144", "H -0.649 -0.454 4.474", "H -2.122 0.471 2.795", "H -2.006 -1.889 3.128", "H 1.677 -2.850 1.168", "H -0.568 -3.380 1.783", "H -0.145 -2.368 -0.339", "H -2.496 0.605 0.082", "H 1.548 -0.503 -1.613", "H -2.391 1.763 -1.088", "H -1.761 0.252 -1.366", "H 0.242 2.664 0.743", "H -1.387 -1.945 -2.281", "H 2.028 -0.972 -3.014", "H -0.336 -0.915 -2.746", "H 1.172 2.817 -2.884", "H 1.674 1.383 -2.587"], "intermediate 2": ["N 1.927 -0.925 -0.020", "Si 1.359 -0.051 1.502", "F 1.148 -1.584 2.213", "F 1.693 1.413 0.709", "N -0.310 0.361 1.717", "Si -1.364 -0.756 2.561", "Si -0.902 1.889 1.097", "F 2.521 0.286 2.601", "N -2.892 -0.842 -0.907", "O 3.355 0.611 -2.037", "O -0.321 -1.147 -1.701", "O 0.765 1.109 -2.835", "H 2.359 -1.834 0.173", "H 0.400 1.857 -2.337", "H -2.705 -0.125 2.639", "H -1.526 -2.045 1.849", "H -0.917 -1.019 3.949", "H -0.739 2.014 -0.370", "H -2.357 1.947 1.382", "H -0.273 3.059 1.757", "H 2.462 0.881 -2.367", "H -3.143 0.090 -0.570", "H -3.166 -1.502 -0.175", "H -1.281 -1.031 -1.383", "H 1.089 -1.115 -0.624", "H -3.502 -1.030 -1.707", "H -0.338 -1.889 -2.325", "H 3.766 1.431 -1.725", "H 2.571 -0.370 -0.619", "H 0.325 0.313 -2.445"], "saddle 3": ["N -0.044 -1.042 -1.252", "Si 0.211 -0.877 0.618", "F 1.528 -1.886 0.393", "F 1.059 -0.063 1.772", "N -0.889 -1.995 1.349", "Si -2.442 -1.421 1.908", "Si -0.415 -3.668 1.514", "F -0.816 0.459 0.497", "N 1.417 3.198 0.569", "O 1.917 0.993 -0.911", "O 0.794 2.023 -3.185", "O -1.529 2.251 -1.617", "H 0.614 -0.408 -1.723", "H 0.144 -1.990 -1.593", "H -2.298 -0.280 2.845", "H -3.316 -0.997 0.786", "H -3.115 -2.529 2.626", "H 0.739 -3.840 2.431", "H -1.564 -4.423 2.069", "H -0.061 -4.262 0.201", "H 0.419 3.398 0.469", "H 1.332 1.671 -2.433", "H 1.594 3.082 1.570", "H 1.916 4.042 0.278", "H -0.988 -0.779 -1.552", "H 1.786 1.815 -0.327", "H 1.193 2.879 -3.402", "H 2.854 0.761 -0.836", "H -0.737 2.210 -2.199", "H -1.300 1.679 -0.864"], "intermediate 3": ["N 2.105 0.217 -2.500", "Si 1.148 0.772 -0.856", "F 2.676 0.790 -0.077", "F -0.293 0.760 -1.796", "N 0.899 -0.987 -0.413", "Si -0.552 -1.773 -0.902", "Si 2.140 -1.800 0.461", "F 1.438 2.386 -1.381", "N -2.411 1.698 0.094", "O -0.518 -0.039 2.700", "O 0.296 1.380 0.565", "O -3.196 -0.032 2.196", "H 2.914 -0.374 -2.291", "H -2.242 -0.097 2.460", "H -1.793 -1.116 -0.417", "H -0.686 -1.931 -2.377", "H -0.572 -3.152 -0.339", "H 3.440 -1.855 -0.265", "H 1.732 -3.215 0.681", "H 2.410 -1.235 1.811", "H -0.146 0.426 1.902", "H -1.365 1.626 0.216", "H -2.714 2.672 0.188", "H -2.665 1.352 -0.836", "H 2.451 1.019 -3.034", "H -2.864 1.111 0.831", "H 0.609 2.254 0.837", "H -0.097 -0.911 2.715", "H 1.498 -0.320 -3.125", "H -3.642 0.375 2.954"], "saddle 4": ["N -1.440 -2.024 1.480", "Si -0.902 -0.359 0.610", "F 0.100 -1.307 -0.407", "F -2.193 -0.602 -0.470", "N -0.415 1.228 -0.331", "Si 1.268 1.731 -0.068", "Si -1.585 2.557 -0.237", "F -1.946 0.496 1.658", "N -0.473 0.464 -2.832", "O 2.239 -2.202 2.189", "O 0.420 -0.211 1.732", "O 2.633 -2.281 -0.668", "H -2.078 -2.579 0.902", "H 1.743 -1.871 -0.637", "H 1.537 2.788 -1.083", "H 2.209 0.624 -0.319", "H 1.481 2.346 1.260", "H -1.225 3.530 -1.302", "H -1.504 3.262 1.063", "H -2.958 2.080 -0.491", "H -0.447 0.870 -1.560", "H -0.110 -0.491 -2.880", "H 0.090 1.051 -3.453", "H 1.570 -1.483 2.082", "H -0.630 -2.615 1.690", "H -1.430 0.452 -3.194", "H 0.197 0.304 2.519", "H 2.537 -2.355 1.270", "H -1.918 -1.852 2.369", "H 3.228 -1.550 -0.893"], "intermediate 4": ["N -1.150 -1.754 1.684", "Si -0.755 -0.267 0.525", "F 0.271 -1.243 -0.392", "F -2.066 -0.721 -0.454", "N -0.417 1.232 -0.695", "Si 1.271 1.848 -0.589", "Si -1.667 2.522 -0.663", "F -1.802 0.717 1.450", "N -0.527 0.313 -3.395", "O 2.768 -1.300 1.903", "O 0.599 0.200 1.514", "O 1.195 -3.554 1.999", "H -1.958 -2.291 1.358", "H 1.845 -2.811 1.929", "H 1.444 2.708 -1.788", "H 2.250 0.751 -0.662", "H 1.433 2.700 0.605", "H -1.407 3.382 -1.844", "H -1.505 3.336 0.558", "H -3.015 1.941 -0.778", "H -0.484 0.830 -1.685", "H 0.101 -0.481 -3.541", "H -0.251 1.033 -4.067", "H 1.988 -0.704 1.734", "H -0.356 -2.415 1.761", "H -1.461 0.000 -3.668", "H 0.367 0.776 2.254", "H 3.322 -1.221 1.112", "H -1.370 -1.444 2.635", "H 1.336 -4.084 1.200"], "saddle 5": ["N 0.419 2.073 -1.092", "Si -1.193 1.285 -1.735", "F -0.255 0.504 -2.861", "F -2.490 0.323 -2.156", "N -0.387 -0.925 -0.424", "Si 0.887 -1.699 -1.354", "Si -1.822 -1.817 0.042", "F -1.602 2.600 -2.627", "N 2.479 -1.549 1.984", "O -0.836 1.495 2.334", "O -1.849 1.632 -0.217", "O 1.684 1.005 1.253", "H 0.229 3.007 -0.714", "H 2.951 -1.536 2.891", "H 1.469 -2.853 -0.617", "H 1.971 -0.728 -1.613", "H 0.308 -2.223 -2.609", "H -1.520 -2.793 1.123", "H -2.292 -2.567 -1.145", "H -2.874 -0.903 0.536", "H 3.127 -1.986 1.325", "H 1.973 0.081 1.511", "H 0.876 1.184 1.783", "H 1.685 -2.187 2.077", "H -0.984 2.351 2.764", "H 0.010 -0.425 0.379", "H -2.755 1.310 -0.100", "H 0.902 1.559 -0.324", "H 1.104 2.192 -1.843", "H -1.214 1.591 1.427"], "the products' complex": ["N 0.259 -2.197 0.390", "Si 1.434 -0.606 0.431", "F 0.198 0.201 -0.437", "F 0.626 -0.188 1.903", "N -2.256 0.124 1.331", "Si -2.844 0.270 -0.282", "Si -3.073 -0.264 2.796", "F 2.525 -1.574 1.327", "N 1.738 2.472 -1.535", "O 2.435 0.826 0.530", "O 2.128 -1.111 -1.086", "O 1.862 0.291 -3.336", "H 0.795 -3.051 0.221", "H -0.442 -2.132 -0.354", "H -4.328 0.288 -0.205", "H -2.454 -0.865 -1.162", "H -2.394 1.524 -0.937", "H -2.732 -1.624 3.300", "H -2.722 0.693 3.880", "H -4.535 -0.207 2.552", "H 1.724 1.803 -2.337", "H 2.994 -1.526 -0.982", "H 2.402 3.230 -1.717", "H 0.803 2.866 -1.401", "H -0.251 -2.330 1.267", "H -1.233 0.157 1.416", "H 2.021 1.920 -0.674", "H 2.352 1.269 1.386", "H 1.941 -0.289 -2.526", "H 1.029 0.030 -3.757"], "intermediate 5": ["N 1.094 0.157 -1.047", "Si 0.837 0.036 0.778", "F 2.539 -0.103 0.964", "F -0.827 0.261 0.465", "N 0.568 -1.544 1.456", "Si -1.072 -2.116 1.657", "Si 1.940 -2.527 1.912", "F -0.112 2.365 -2.035", "N -0.891 3.294 0.267", "O -0.756 -1.598 -2.419", "O 0.823 1.475 1.633", "O -1.986 0.801 -2.912", "H 0.548 -0.582 -1.540", "H -2.143 1.000 -3.847", "H -1.897 -1.215 2.497", "H -1.770 -2.339 0.365", "H -1.010 -3.428 2.349", "H 2.839 -2.817 0.768", "H 1.416 -3.830 2.396", "H 2.738 -1.939 3.016", "H -1.266 -2.032 -1.718", "H -0.622 2.974 -0.717", "H -0.724 4.298 0.379", "H -1.881 3.098 0.444", "H 2.073 0.070 -1.332", "H -0.307 2.757 0.939", "H 1.686 1.756 1.972", "H -1.271 -0.779 -2.636", "H 0.713 1.060 -1.436", "H -1.280 1.446 -2.618"], "intermediate 6": ["N 1.142 -0.634 -2.550", "Si 0.916 -0.064 -0.688", "F 2.317 -0.953 -0.308", "F -0.459 0.855 -1.208", "N -0.151 -1.488 -0.326", "Si -1.824 -1.429 -0.746", "Si 0.558 -2.887 0.397", "F 1.888 1.282 -1.070", "N -1.003 -0.126 2.647", "O -0.793 3.514 -0.738", "O 0.792 0.581 0.993", "O 1.005 3.241 1.308", "H 0.278 -0.543 -3.091", "H 0.609 3.532 2.144", "H -2.610 -0.417 0.010", "H -2.053 -1.176 -2.195", "H -2.443 -2.749 -0.448", "H 1.506 -3.613 -0.493", "H -0.523 -3.854 0.732", "H 1.269 -2.597 1.670", "H -0.001 0.251 1.686", "H -0.933 -1.112 2.908", "H -0.931 0.419 3.510", "H -0.689 2.575 -1.005", "H 1.425 -1.616 -2.609", "H -1.945 0.021 2.275", "H 0.927 1.560 1.120", "H -0.476 4.029 -1.496", "H 1.856 -0.086 -3.038", "H 0.348 3.482 0.609"], "saddle 6": ["N -0.120 -1.544 -0.204", "Si -0.639 -0.408 1.214", "F -1.952 0.285 1.941", "F -0.670 0.822 0.074", "N 0.822 0.027 2.041", "Si 1.348 -0.940 3.396", "Si 1.734 1.410 1.488", "F -0.987 -1.832 2.040", "N 0.714 2.485 -2.266", "O -2.056 -0.730 -3.053", "O -2.999 -1.085 -0.389", "O 0.665 -0.195 -2.619", "H -0.928 -2.059 -0.568", "H 1.322 -0.473 -3.273", "H 0.324 -1.000 4.468", "H 1.683 -2.329 2.991", "H 2.570 -0.321 3.962", "H 2.216 1.231 0.097", "H 0.948 2.666 1.552", "H 2.918 1.564 2.366", "H -1.096 -0.553 -2.936", "H 0.110 2.596 -1.448", "H 0.323 3.064 -3.013", "H -3.553 -0.356 -0.068", "H 0.292 -1.043 -1.016", "H 1.621 2.889 -2.021", "H -3.505 -1.886 -0.182", "H -2.400 -0.853 -2.145", "H 0.553 -2.248 0.116", "H 0.744 0.815 -2.543"], "saddle 7": ["N 1.391 -0.912 -1.495", "Si 0.634 -0.132 0.072", "F 1.964 0.909 0.035", "F -0.770 -0.959 -0.340", "N 1.223 -1.245 1.299", "Si 0.179 -2.529 1.827", "Si 2.805 -1.003 1.971", "F -0.031 1.217 -2.013", "N -2.574 0.694 -2.037", "O -3.005 1.226 0.731", "O -0.319 1.048 0.827", "O 0.047 3.711 -1.277", "H 1.048 -1.860 -1.673", "H 0.021 2.747 -1.528", "H -0.073 -3.536 0.764", "H 0.826 -3.231 2.963", "H -1.138 -2.026 2.297", "H 3.864 -1.036 0.930", "H 3.085 -2.097 2.934", "H 2.928 0.284 2.704", "H -2.022 1.146 0.844", "H -2.743 -0.281 -2.301", "H -2.893 0.846 -1.056", "H -1.525 0.907 -2.081", "H 2.414 -0.946 -1.470", "H -3.095 1.306 -2.672", "H 0.165 1.841 1.096", "H -3.379 0.501 1.255", "H 1.107 -0.313 -2.281", "H -0.134 3.721 -0.326"]}, "notes_on_the_results": {"doubts": ["For saddle 1: the surface is so flat that the vibrations don't confirm it as a saddle."]}, "run_times": ["search by a learned potential (OrbMol-v2) plus a model of solvation (30 atoms): 1,023 s on 32 vCPUs (AMD EPYC).", "convergence of saddles, with the descents to their ends, by B3LYP-D4 in C-PCM water, in PySCF, 11 runs (30 atoms): 373 to 2,617 s each on 16 vCPUs (AMD EPYC, Intel Xeon).", "relaxation of the lowest candidates by B3LYP-D4 in C-PCM water, in PySCF, 8 runs (30 atoms): 384 to 645 s each on 16 vCPUs (AMD EPYC).", "vibrations by B3LYP-D4 in C-PCM water, in PySCF, 15 runs (30 atoms): 552 to 1,255 s each on 32 vCPUs (AMD EPYC, Intel Xeon).", "def2-TZVPD single points in PySCF, in four functionals in SMD water, and in ωB97M-V also in C-PCM and a vacuum, 18 runs (30 atoms): 648 to 1,056 s each on 8 vCPUs (AMD EPYC, Intel Xeon).", "search by a learned potential (OrbMol-v2) plus a model of solvation, 3 runs (15 atoms): 185 to 397 s each on 16 vCPUs (AMD EPYC).", "relaxation of the lowest candidates by B3LYP-D4 in C-PCM water, in PySCF, 9 runs (2 to 15 atoms): 12 to 224 s each on 4 vCPUs (AMD EPYC, Intel Xeon).", "vibrations by B3LYP-D4 in C-PCM water, in PySCF (15 atoms): 190 s on 16 vCPUs (AMD EPYC).", "vibrations by B3LYP-D4 in C-PCM water, in PySCF, 4 runs (2 to 15 atoms): 7 to 250 s each on 4 vCPUs (AMD EPYC).", "search by a learned potential (OrbMol-v2) plus a model of solvation, 3 runs (2 to 10 atoms): 11 to 133 s each on 4 vCPUs (AMD EPYC).", "def2-TZVPD single points in PySCF, in four functionals in SMD water, and in ωB97M-V also in C-PCM and a vacuum, 5 runs (2 to 15 atoms): 11 to 171 s each on 4 vCPUs (AMD EPYC)."]}